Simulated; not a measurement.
{"formula": "PbLuAuS3", "space_group": "Cmcm", "property": "spin–orbit splittings at the band edges", "method": {"name": "r²SCAN with spin–orbit coupling", "program": "dft", "known_error": "In our tests on 11 semiconductors with no atom heavier than tellurium, r²SCAN's split-off energies were typically 5% under the measured ones (in Carrier and Wei, arXiv:cond-mat/0403409), while its gaps are usually too narrow, and its spin splittings have had only one test against measurement (Sakano et al., arXiv:1205.3005)."}, "notes": ["The bands, and so the gap, were made self-consistent with spin–orbit coupling, with no atom moved.", "The crystal has an inversion, which with time reversal keeps every level twofold, so no band's spins are split.", "Coordinates of k are in the reciprocal axes of the conventional cell.", "The remaining notes are on the crystal's structure and ground state.", "Without spin–orbit coupling, the gap in r²SCAN of a compound of Pb, Bi or Po can be far wider than the real one, as it is in PbTe and Bi₂Te₃.", "With spin–orbit coupling a gap in r²SCAN is usually too narrow, so it needn't be nearer the real one than the gap without."], "values": {"r²SCAN_gap_without_the_coupling_eV": 1.5, "r²SCAN_gap_with_the_coupling_eV": 1.2, "valence_top_at": "Γ", "conduction_bottom_at": "near k = (0.33, 1, 0.5)", "valence_spin_splitting_meV": 0, "valence_spin_splitting_coefficient_α_eV_Å": 0, "conduction_spin_splitting_meV": 0, "conduction_spin_splitting_coefficient_α_eV_Å": 0}, "structure": {"cell": {"a": 4.016, "b": 14.26, "c": 10.255}, "sites": [["Pb", "4c", 0, 0.3079, 0.25], ["Lu", "4a", 0, 0, 0], ["Au", "4c", 0, 0.6419, 0.25], ["S", "4c", 0, 0.9447, 0.25], ["S", "8f", 0, 0.3735, 0.5253]], "relaxed_in": "r²SCAN", "starting_structure": "a calculated one from the Open Quantum Materials Database"}, "ground_state": {"method": "r²SCAN", "program": "dft", "energy_above_hull_meV_per_atom": 28, "magnetic_order": "none"}, "notes_on_the_results": {"notes": ["Without the coupling, neither edge is a threefold level that lies clear of the other bands, so no split-off energy is given."]}, "run_times": {"this_property": ["r²SCAN+SOC single point with band energies (12 atoms, 48 k-points, with a search for the band edges over many further k-points): 22 s on 16 vCPUs (Intel Xeon)."]}}